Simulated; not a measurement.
{"formula": "CsAu3Se2", "space_group": "P-3m1", "property": "shifts of the vibrations at Γ with pressure", "method": {"name": "harmonic modes at Γ, from force constants by displacements in r²SCAN+rVV10, in cells with 2% less and more volume, with the shape and atoms relaxed", "program": "The DFT code, with our own scripts for the modes and their slopes", "known_error": "In our tests on 14 insulators without moments, half of 62 measured slopes, all under 10 cm⁻¹ per GPa, were met within 0.4, and nine in ten within 1.1."}, "notes": ["A Grüneisen parameter is −d ln ν/d ln V, and a slope is that times the frequency over the bulk modulus, both at zero pressure and 0 K.", "Under 50 cm⁻¹ neither a Grüneisen parameter nor a slope counts as a value, since a small error in the forces can change them much.", "In our tests, two codes' Grüneisen parameters differed by up to 0.15 for lines above 170 cm⁻¹, and mostly by up to 0.4 for those from 90 to 150, and none under 90 was compared. For a line near 90 cm⁻¹ that pressure softens fast, they were −5.9 and −4.4.", "Polar modes are taken at their transverse frequencies.", "The values leave out spin–orbit coupling.", "The remaining notes are on the crystal's structure and ground state.", "The gap in r²SCAN+rVV10 is typically 20 to 30% too narrow, by our tests.", "With spin–orbit coupling a gap in r²SCAN+rVV10 is usually too narrow, so it needn't be nearer the real one than the gap without."], "values": {"highest_mode_slope_cm-1_per_GPa": 3.5, "highest_mode_gruneisen_parameter": 0.27, "least_gruneisen_parameter_of_modes_from_50_cm-1": 0.05, "modes": [{"frequency_cm-1": 42, "symmetry": "A2u", "allowed_in": "infrared", "gruneisen_parameter": null, "slope_cm-1_per_GPa": null, "kinetic_energy_and_motion": "Cs 85%"}, {"frequency_cm-1": 43, "symmetry": "Eu", "allowed_in": "infrared", "gruneisen_parameter": null, "slope_cm-1_per_GPa": null, "kinetic_energy_and_motion": "Au 100%"}, {"frequency_cm-1": 44, "symmetry": "A1u", "allowed_in": "neither Raman nor infrared", "gruneisen_parameter": null, "slope_cm-1_per_GPa": null, "kinetic_energy_and_motion": "Au 100%"}, {"frequency_cm-1": 57, "symmetry": "Eu", "allowed_in": "infrared", "gruneisen_parameter": 1.7, "slope_cm-1_per_GPa": 5.3, "kinetic_energy_and_motion": "Cs 58%, Au 40%"}, {"frequency_cm-1": 66, "symmetry": "A2u", "allowed_in": "infrared", "gruneisen_parameter": 0.6, "slope_cm-1_per_GPa": 2.1, "kinetic_energy_and_motion": "Au 78%, Se 22%"}, {"frequency_cm-1": 69, "symmetry": "Eu", "allowed_in": "infrared", "gruneisen_parameter": 0.9, "slope_cm-1_per_GPa": 3.5, "kinetic_energy_and_motion": "Au 50%, Cs 27%, Se 23%"}, {"frequency_cm-1": 171, "symmetry": "Eg", "allowed_in": "Raman", "gruneisen_parameter": 0.18, "slope_cm-1_per_GPa": 1.7, "kinetic_energy_and_motion": "Se 100%; stretches Au–Se"}, {"frequency_cm-1": 209, "symmetry": "Eu", "allowed_in": "infrared", "gruneisen_parameter": 0.05, "slope_cm-1_per_GPa": 0.6, "kinetic_energy_and_motion": "Se 56%, Au 43%; stretches Au–Se"}, {"frequency_cm-1": 212, "symmetry": "A1g", "allowed_in": "Raman", "gruneisen_parameter": 0.28, "slope_cm-1_per_GPa": 3.2, "kinetic_energy_and_motion": "Se 100%; stretches Au–Se"}, {"frequency_cm-1": 243, "symmetry": "A2u", "allowed_in": "infrared", "gruneisen_parameter": 0.27, "slope_cm-1_per_GPa": 3.5, "kinetic_energy_and_motion": "Se 57%, Au 43%; stretches Au–Se"}], "bulk_modulus_GPa": 18, "percent_change_of_axes_for_1_percent_of_volume": {"a": 0.19, "c": 0.62}}, "structure": {"cell": {"a": 6.282, "c": 5.144}, "sites": [["Cs", "1a", 0, 0, 0], ["Au", "3f", 0.5, 0, 0.5], ["Se", "2d", "1/3", "2/3", 0.1796]], "relaxed_in": "r²SCAN+rVV10", "starting_structure": "a measured one from the Crystallography Open Database"}, "ground_state": {"method": "r²SCAN+rVV10", "program": "dft", "energy_above_hull_meV_per_atom": 0, "magnetic_order": "none"}, "notes_on_the_results": {"notes": ["A separate calculation of its harmonic spectrum, by frozen waves, found no imaginary mode at its own wavevectors."]}, "run_times": {"this_property": ["r²SCAN+rVV10 relaxation in a fixed cell, 5 runs (6 atoms, 243 k-points): from 7 s (3 steps) to 9 s (1 step) on 16 vCPUs (AMD EPYC), summing to 42 s.", "r²SCAN+rVV10 finite-difference Γ-point phonons with their ground state, 3 runs (6 atoms, 150 k-points): 22 to 31 s each on 16 vCPUs (Intel Xeon), summing to 81 s.", "Together these used 33 vCPU-minutes."]}}